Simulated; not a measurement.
{"formula": "Bi3Mn2O7", "space_group": "P2_1", "property": "altermagnetism and spin splitting", "method": {"name": "r²SCAN+U (U = 1.7 eV on Mn)", "program": "dft", "known_error": "Its classing of a given order agreed with a second analysis for all 137 antiferromagnets in our tests, and r²SCAN overstated the largest splitting by 40% in the one metal that we set against photoemission (Yang et al., arXiv:2405.12575)."}, "notes": ["These values belong to the calculated collinear order, which may well not be the real one, and another order would have others.", "The remaining notes are on the crystal's structure and ground state.", "In our tests on oxides, the gap in r²SCAN with a U missed measured ones by 0.5 eV on average, and was about as often too wide as too narrow.", "r²SCAN+U can choose the wrong magnetic order, or give one to a crystal that really has none."], "caution": "Some of these results are doubtful; see the notes after them.", "values": {"is_altermagnet": true, "largest_spin_moment_within_a_sphere_μB": 4.07, "wave_type": "d", "mean_splitting_in_the_top_1_eV_of_filled_states_eV": 0.029, "mean_splitting_in_the_bottom_1_eV_of_empty_states_eV": 0.016, "largest_splitting_in_those_filled_states_eV": 0.183, "is_clearly_below_other_sorts_of_order": false, "best_other_order_less_best_altermagnet_meV_per_magnetic_atom": null}, "structure": {"cell": {"a": 5.644, "b": 6.008, "c": 10.722, "beta": 105.64}, "sites": [["Bi", "2a", 0.0195, 0, 0.1479], ["Bi", "2a", 0.257, 0.111, 0.5364], ["Bi", "2a", 0.489, 0.0702, 0.8819], ["Mn", "2a", 0.1554, 0.4833, 0.3038], ["Mn", "2a", 0.3827, 0.5507, 0.7002], ["O", "2a", -0.1333, 0.1705, 0.9652], ["O", "2a", 0.0755, 0.7445, 0.6996], ["O", "2a", 0.0727, 0.2099, 0.6771], ["O", "2a", 0.3082, 0.4515, 0.5065], ["O", "2a", 0.3414, 0.2795, 0.2288], ["O", "2a", 0.3886, 0.4342, 0.8904], ["O", "2a", 0.4181, 0.6977, 0.2972]], "relaxed_in": "r²SCAN+U (U = 1.7 eV on Mn)", "starting_structure": "a calculated one from the Materials Project"}, "ground_state": {"method": "r²SCAN+U", "program": "dft", "energy_above_hull_meV_per_atom": 59, "magnetic_order": "antiferromagnetic"}, "notes_on_the_results": {"notes": ["In the calculated order, spins are parallel out to 3.99 Å, and opposed in all of the Mn1–Mn2 pairs at 4.11 Å and in none at 4.30 Å. An element's sites are numbered as they come in the structure. The real crystal's pattern can be another.", "It is an altermagnet, of d-wave type. No translation or inversion takes one spin's atoms to the other's, but a twofold screw rotation does. So the two spins' bands are split, with a sign that changes across two surfaces through Γ. Of the orders that were searched, the best that isn't an altermagnet came out no higher than it. That compares the best order of each sort on the structure and k-points of the search's rougher runs, and so leaves out what each gains by relaxing. An order that alternates from cell to cell is no altermagnet. For each of the 7 distinct ways to double the cell, the one that is most like this order was also run, with no atom moved from this order's own relaxed structure. The lowest of those, which alternates across the (001) planes, lies within 0.5 meV per Mn of it, which is too close to rank.", "The splittings leave out spin–orbit coupling, and are between each band and the same band of the other spin at its k-point. A mean splitting is over a mesh of 251 k-points that is skewed to keep off the planes where symmetry allows no splitting. The largest splitting found in the top 1 eV of the filled states is 0.18 eV, between −0.95 and −0.76 eV from the valence top, at a point near k = (0.35, 0.26, −0.35). Bands are paired in order of energy, which understates a splitting where they cross. Here k is in the reciprocal axes of the conventional cell.", "The remaining notes are on the crystal's structure and ground state.", "The crystal's relaxation moved far from the starting structure.", "In rougher runs, whose k-points may differ, another magnetic order lies only 1.8 meV per Mn below the one that is given, and has a gap in r²SCAN+U that is about 0.4 eV wider."]}, "run_times": {"this_property": ["r²SCAN+U single point with band energies (24 atoms, 108 k-points, bands at 125 k-points, spin-polarised): 84 s on 16 vCPUs (AMD EPYC).", "r²SCAN+U single point, 8 runs (spin-polarised): from 45 s (24 atoms, 96 k-points) to 1.8 min (48 atoms, 48 k-points) on 16 vCPUs (AMD EPYC), summing to 12 min.", "Together these used 3.5 vCPU-hours."]}}